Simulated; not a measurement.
{"formula": "C13H23BrO", "space_group": "P2_1", "property": "refractive index and optical absorption", "method": {"name": "r²SCAN+rVV10 by independent particles, moved to HSE06's gap, without excitons, local fields, phonons or spin–orbit coupling", "program": "dft", "known_error": "In our tests on three crystals of molecules or rare-gas atoms the refractive index was 6 to 9% too high, partly because their relaxed cells are denser than the measured ones."}, "notes": ["The onsets rest on HSE06's gap, which is too narrow in such crystals, and leave out excitons, which lower a real edge and so take back much of that error, or reverse it. In our two tests, that gap lay 0.3 and 0.4 eV above the measured edge of absorption.", "The remaining notes are on the crystal's structure and ground state.", "In a crystal of molecules, the gap in r²SCAN+rVV10 was typically 35 to 45% narrower than by G₀W₀ in our tests."], "caution": "Some of these results are doubtful; see the notes after them.", "structure": {"cell": {"a": 6.524, "b": 7.87, "c": 12.064, "beta": 96.72}, "sites": [["C", "2a", 0.0249, -0.0016, 0.1822], ["C", "2a", 0.0302, 0.8823, 0.2837], ["C", "2a", 0.0444, 0.9881, 0.3904], ["C", "2a", 0.1577, 0.266, 0.7264], ["C", "2a", 0.181, 0.2372, 0.0858], ["C", "2a", 0.2059, 0.1239, 0.1896], ["C", "2a", 0.2082, 0.231, 0.2967], ["C", "2a", 0.2244, 0.1127, 0.398], ["C", "2a", 0.3179, 0.5, 0.3996], ["C", "2a", 0.3243, 0.388, 0.0889], ["C", "2a", 0.3391, 0.4836, 0.198], ["C", "2a", 0.3668, 0.3789, 0.3067], ["C", "2a", 0.4097, 0.8187, 0.6641], ["H", "2a", 0.0279, 0.9217, 0.1063], ["H", "2a", 0.0251, 0.2919, 0.0794], ["H", "2a", 0.0594, 0.9034, 0.4631], ["H", "2a", 0.055, 0.2917, 0.29], ["H", "2a", 0.1006, 0.5583, 0.6078], ["H", "2a", 0.1208, 0.5694, 0.8273], ["H", "2a", 0.1539, 0.1818, 0.6541], ["H", "2a", 0.1661, 0.186, 0.8011], ["H", "2a", 0.1706, 0.8052, 0.2872], ["H", "2a", 0.1569, 0.5416, 0.3874], ["H", "2a", 0.1886, 0.1606, 0.0107], ["H", "2a", 0.1895, 0.5494, 0.1947], ["H", "2a", 0.2288, 0.1872, 0.4747], ["H", "2a", 0.3001, 0.3408, 0.7309], ["H", "2a", 0.2796, 0.4736, 0.0194], ["H", "2a", 0.305, 0.9273, 0.6632], ["H", "2a", 0.3464, 0.4405, 0.4816], ["H", "2a", 0.3694, 0.0421, 0.4025], ["H", "2a", 0.3649, 0.7245, 0.7225], ["H", "2a", 0.3977, 0.9677, 0.1284], ["H", "2a", 0.3899, 0.7628, 0.5806], ["H", "2a", 0.4162, 0.6128, 0.4008], ["H", "2a", 0.4559, 0.5836, 0.2003], ["O", "2a", 0.3963, 0.0314, 0.1971], ["Br", "2a", 0.3949, 0.8188, 0.9507]], "relaxed_in": "r²SCAN+rVV10", "starting_structure": "a measured one from the Crystallography Open Database"}, "values": {"refractive_index_at_long_wavelengths": 1.64, "electronic_permittivity": 2.68, "refractive_index_at_589_nm": 1.65, "refractive_index_at_589_nm_by_polarisation": {"at 22° from c": 1.63, "along b": 1.63, "at 15° from a": 1.69}, "birefringence_at_long_wavelengths": 0.06, "birefringence_at_589_nm": 0.065, "abbe_number": 59, "onset_of_direct_absorption_at_1_per_μm_eV": 6.12, "onset_above_band_gap_eV": 0.57, "onset_of_direct_absorption_at_10_per_μm_eV": 7.44, "direct_absorption_at_589_nm_per_μm": 0, "efficiency_of_an_ideal_solar_cell_0.5_μm_thick_by_direct_absorption_percent": 0.0}, "ground_state": {"method": "r²SCAN+rVV10", "program": "dft", "energy_above_hull_meV_per_atom": 73, "magnetic_order": "none"}, "notes_on_the_results": {"notes": ["Every transition is moved up by 1.18 eV, which makes the least direct gap 5.55 eV, as in HSE06. That is also its band gap.", "The transition across r²SCAN+rVV10's least direct gap, at Γ, is forbidden or nearly so: its Kane energy 2|p|²/m is under 0.01 eV. The first transition at that point whose mean Kane energy is 1 eV or more lies 1.89 eV higher.", "Direct absorption that is under 1 per μm, but can still matter in a thick piece, begins at the least direct gap of 5.55 eV.", "Some polarisation reaches 1 per μm at 5.59 eV, but from 5.70 to 6.02 eV none does, and only at 6.17 eV do they all. The first polarisation lies at 16° from a and the last at 22° from c, 89° apart. In between, the strongest absorption falls back to 0.61 per μm, at 5.78 eV.", "Up to 13 eV, the mean ε₂, smoothed by 0.1 eV, has a peak of 1.4 at 7.6 eV.", "A weaker band lies below the main absorption, and the onset at 1 per μm may be either's.", "The remaining notes are on the crystal's structure and ground state.", "Its volume ends 6% smaller than in the measured structure from which it began. The calculation leaves out thermal and zero-point expansion."]}, "run_times": {"this_property": ["HSE06 single point with band energies (76 atoms, 12 k-points, bands at 7 k-points): 52 s on 16 vCPUs (Intel Xeon).", "r²SCAN+rVV10 single point with independent-particle optics (76 atoms, 30 k-points, 251 bands, k·p interpolation between the k-points): 45 s on 16 vCPUs (AMD EPYC).", "r²SCAN+rVV10 single point with independent-particle optics (76 atoms, 30 k-points, 1 k-point for the optics, 108 empty bands): 29 s on 16 vCPUs (AMD EPYC).", "Together these used 34 vCPU-minutes."]}}